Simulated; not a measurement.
{"formula": "CoRh2InB", "space_group": "P4/mmm", "property": "optical response and colour of a metal", "method": {"name": "r²SCAN", "program": "dft", "known_error": "In our tests on 21 metals, its reflectance near 633 nm missed the measured one by 4 percentage points in the median, but by 19 to 28 in copper, TiN and AuAl₂, and in an earlier test by 38 in VN."}, "notes": ["The spectrum is that of independent particles, without local fields or spin–orbit coupling. The free electrons' damping isn't calculated, but taken as 0.1 eV. The transitions between bands are smeared by 0.1 eV, and their lifetimes, which would smooth peaks and dips, are left out.", "A reflectance is a flat surface's at normal incidence, and the colour is that of its mirror reflection in daylight. They and ε are means over polarisations. The film is free-standing and has that mean ε, and the sunlight is AM1.5G. The sphere is far smaller than the wavelength, and a value for a range is a mean over photon energy.", "These are the figures of the magnetic order that is given, and can change much with that order. The plasma energy and colour can be far off if the moments are false. Its magnetic order, with its orbitals, has less symmetry than the structure, and so adds to any difference between polarisations. Domains, or warmth, would average that part out.", "The lowest plasmon is taken as the first energy at which ε₁ rises through zero with an ε₂ under 2, or under 5 if that zero is sharp. The strongest peak of energy loss can lie far higher. Over 8 eV ε₁ often grazes zero, so the plasmon can be many eV wide, and another zero could have counted. Its energy hasn't been tested against measurement.", "The remaining notes are on the crystal's structure and ground state.", "r²SCAN puts the magnetic metals Cr, Fe and Co too low in energy beside many of their compounds, so one that has been made can seem unstable, most of all where that element is among its competing phases.", "r²SCAN can give a metal moments that are too large, or that the real one lacks, and can choose the wrong order."], "caution": "The crystal's structure or ground state is in some doubt; see the notes after the results.", "values": {"unscreened_plasma_energy_of_free_electrons_eV": 2.69, "polarisation_of_plasmon_and_onset": "along c", "lowest_plasmon_eV": 15.16, "interband_onset_eV": null, "reflectance_percent": {"450 nm": 48, "550 nm": 57, "633 nm": 61, "650 nm": 61}, "permittivity_at_633_nm": {"ε1": -2.5, "ε2": 29}, "interband_ε2": {"0.5 eV": 26, "0.75 eV": 30, "1 eV": 27, "1.25 eV": 27, "1.5 eV": 30, "2 eV": 27, "3 eV": 11, "5 eV": 7.8}, "plasmonic_quality_−ε1/ε2_at_633_nm": 0.09, "colour_CIELAB": {"L*": 80, "a*": 1, "b*": 9, "C*": 9}, "sunlight_absorbed_by_an_opaque_piece_percent": 45, "daylight_through_a_10_nm_film_percent": 22, "width_of_hyperbolic_range_eV": null, "absorption_of_a_small_sphere_in_water_um2_per_um3": {"400 to 700 nm": 17, "700 to 1350 nm": 3.6}, "mean_interband_ε2_from_800_to_2500_nm": 28}, "structure": {"cell": {"a": 4.103, "c": 3.945}, "sites": [["Co", "1a", 0, 0, 0], ["Rh", "2e", 0, 0.5, 0.5], ["In", "1c", 0.5, 0.5, 0], ["B", "1b", 0, 0, 0.5]], "relaxed_in": "r²SCAN", "starting_structure": "a calculated one from the Alexandria database"}, "ground_state": {"method": "r²SCAN", "program": "dft", "energy_above_hull_meV_per_atom": 68, "magnetic_order": "ferrimagnetic", "kind_of_order_is_decided_in_this_method": false}, "notes_on_the_results": {"notes": ["The free electrons' plasma energy is 2.69 eV (2.1 across c and 3.6 along c). The plasmon is given for light polarised along c, where the crystal conducts best. That polarisation's ε₁ first rises through zero at 0.51 eV, but with an ε₂ of 39 that is too damped to count as a plasmon. The lowest zero that is sharp, or has little loss, is the plasmon at 15.16 eV.", "Up to 8 eV, the mean ε₂ of the transitions between bands has local peaks of 33 at 1.8 eV and 9.8 at 6.1 eV. For light polarised along c, the ε₂ of the transitions between bands is already over 1 at 0.3 eV, the lowest energy that is looked at, so no onset is given. A clear window, in which it stays under 1 just above the plasmon, is looked for only where the plasmon lies under 5 eV.", "At 633 nm, depending on the polarisation, it reflects 62% across c and 59% along c, a contrast of 4 points by the unrounded values.", "The absorption of a small sphere of it in water has no strong, clear peak between 0.5 and 5 eV, but rises to 42 μm² per μm³ by 5 eV. The sphere's plasmon needs ε₁ near −3.5 and a small ε₂.", "From 2.68 eV to 3.20 eV, ε₁ is negative for one polarisation and positive for another, and that is the widest of several such stretches. But to count as hyperbolic it has to be larger in size than ε₂ in both, and no such range is 0.05 eV wide. Within that stretch it comes nearest at 3.10 eV, where ε is 0.02 + 11i across c and 0.38 + 10i along c.", "The order of its spins splits polarisations that the structure makes alike, so its contrast between polarisations and any hyperbolic range may owe something to that order, and aren't given as values.", "The remaining notes are on the crystal's structure and ground state.", "In its magnetic order, a distortion shifts atoms by up to 0.01 Å, which is averaged out in the structure that is given."]}, "run_times": {"this_property": ["r²SCAN single point with independent-particle optics (10 atoms, 648 k-points, 324-point k-mesh for the optics, 142 bands, k·p interpolation between the k-points, spin-polarised): 82 s on 16 vCPUs (Intel Xeon)."]}}